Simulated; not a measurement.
{"formula": "C12H12AgN5O5S", "space_group": "P-1", "property": "orbital make-up of the electronic states", "method": {"name": "r²SCAN+rVV10, with Löwdin's projections of the states", "program": "our DFT code", "known_error": "In our tests on 61 crystals, our DFT code and VASP agreed within 0.05 eV on a centre and 1 point on a share nine times in ten, but another choice of orbitals often changes a share by 10 to 60% of itself, and typically moves a centre by 0.1 eV, or by 0.3 for an early metal's d and 0.7 for a metal's p."}, "notes": ["Our DFT code projects the states on free atoms' orbitals, made orthogonal by Löwdin's method, and our own script averages over energy, so counts and shares are approximate.", "A shell's centre is the mean energy of the middle 80% of its filled states, over all its element's atoms, and its marks are the means around their 10% and 90% points. Its count includes its share of the bonds, so a formally empty shell has one too.", "Energies are from the valence-band top, and states are counted down to −12 eV. A shell may have gaps between its marks, so its centre is a mean and needn't be a level. Weight in a distant band can pull a mark far out, and the centre too.", "The shares of the highest filled and the lowest empty state are means over any states that are degenerate with them. Those within 0.3 eV can differ, since a flatter band nearby can outweigh that state.", "The rest of the states lies in shells that aren't named, such as most elements' outer s, or in no orbital, as between the atoms. Most metals' empty p shells aren't projected on, so their neighbours' counts and shares take in part of that weight.", "The remaining notes are on the crystal's structure and ground state.", "r²SCAN+rVV10 puts Cu's and Ag's filled d levels too high, so such a compound's gap is typically 0.6 to 1.1 eV too narrow, and can close."], "caution": "Some of these results are doubtful; see the notes after them.", "values": {"filled_shells": {"Ag 4d": {"electrons_per_atom": 9.8, "centre_eV": -1.99, "lower_mark_eV": -3.6, "upper_mark_eV": -0.6}, "C 2p": {"electrons_per_atom": 2.6, "centre_eV": -5.69, "lower_mark_eV": -10.0, "upper_mark_eV": -2.2}, "O 2p": {"electrons_per_atom": 4.7, "centre_eV": -4.11, "lower_mark_eV": -8.7, "upper_mark_eV": -1.6}, "N 2p": {"electrons_per_atom": 3.1, "centre_eV": -5.55, "lower_mark_eV": -10.0, "upper_mark_eV": -1.9}, "H 1s": {"electrons_per_atom": 0.6, "centre_eV": -6.79, "lower_mark_eV": -10.2, "upper_mark_eV": -4.1}, "S 3p": {"electrons_per_atom": 3.7, "centre_eV": -4.73, "lower_mark_eV": -8.5, "upper_mark_eV": -2.4}}, "shares_within_0.3_eV_of_the_valence_band_top_percent": {"Ag 4d": 52, "N 2p": 25, "C 2p": 7, "S 3p": 1, "O 2p": 1, "H 1s": 1, "the rest": 13}, "shares_within_0.3_eV_of_the_conduction_band_bottom_percent": {"C 2p": 60, "N 2p": 20, "S 3p": 15, "Ag 4d": 1, "the rest": 3}, "shares_of_the_highest_filled_state_percent": {"Ag 4d": 48, "N 2p": 27, "C 2p": 8, "S 3p": 1, "H 1s": 1, "O 2p": 1, "the rest": 14}, "shares_of_the_lowest_empty_state_percent": {"C 2p": 58, "N 2p": 21, "S 3p": 16, "O 2p": 1, "Ag 4d": 1, "the rest": 4}}, "structure": {"cell": {"a": 5.475, "b": 9.959, "c": 13.681, "alpha": 100.48, "beta": 94.9, "gamma": 101.37}, "sites": [["Ag", "2i", 0.1549, 0.3236, 0.4174], ["C", "2i", 0.0601, 0.1902, 0.0333], ["C", "2i", 0.093, 0.6719, 0.3813], ["C", "2i", 0.1454, 0.4264, 0.6562], ["C", "2i", 0.1302, 0.8082, 0.8157], ["C", "2i", 0.1437, 0.856, 0.9183], ["C", "2i", 0.2701, 0.2825, 0.0888], ["C", "2i", 0.2671, 0.3247, 0.1915], ["C", "2i", 0.272, 0.7033, 0.3179], ["C", "2i", 0.353, 0.8106, 0.5189], ["C", "2i", 0.4558, 0.1556, 0.5389], ["C", "2i", 0.4826, 0.4169, 0.2567], ["C", "2i", 0.5005, 0.7923, 0.3586], ["O", "2i", 0.0025, 0.0255, 0.3518], ["O", "2i", 0.026, 0.1277, 0.7864], ["O", "2i", 0.2157, 0.5899, 0.065], ["O", "2i", 0.3145, 0.0327, 0.2635], ["O", "2i", 0.4945, 0.856, 0.1211], ["N", "2i", 0.0699, 0.2808, 0.2386], ["N", "2i", 0.0965, 0.9777, 0.277], ["N", "2i", 0.1307, 0.7274, 0.4804], ["N", "2i", 0.2843, 0.4876, 0.5965], ["N", "2i", 0.5065, 0.424, 0.3543], ["H", "2i", 0.0535, 0.1549, 0.9532], ["H", "2i", 0.0524, 0.599, 0.0384], ["H", "2i", 0.2328, 0.6583, 0.2382], ["H", "2i", 0.2858, 0.8421, 0.7753], ["H", "2i", 0.2795, 0.0871, 0.5036], ["H", "2i", 0.3111, 0.9275, 0.959], ["H", "2i", 0.3407, 0.135, 0.842], ["H", "2i", 0.433, 0.3205, 0.0537], ["H", "2i", 0.3559, 0.1794, 0.6882], ["H", "2i", 0.41, 0.9135, 0.1671], ["H", "2i", 0.3155, 0.6865, 0.0839], ["H", "2i", 0.3785, 0.8542, 0.5986], ["S", "2i", 0.2726, 0.4759, 0.7809]], "relaxed_in": "r²SCAN+rVV10", "starting_structure": "a measured one from the Crystallography Open Database"}, "ground_state": {"method": "r²SCAN+rVV10", "program": "our DFT code", "energy_above_hull_meV_per_atom": 348, "magnetic_order": "none"}, "notes_on_the_results": {"notes": ["What a shell has below the lowest energy that is counted, as in the 2s bands of N, O and F, is left out, so its count can be short. That limit may run through a band here, so the marks and centres of H 1s may depend on it.", "The remaining notes are on the crystal's structure and ground state.", "The crystal's relaxation moved far from the starting structure.", "Its volume ends 8% smaller and its cell's b ends 7% shorter than in the measured structure from which it began. The calculation leaves out thermal and zero-point expansion."]}, "run_times": {"this_property": ["Our DFT code, r²SCAN+rVV10 single point with density of states (72 atoms, 45 k-points, 330-point k-mesh for the density of states): 7.2 min on 16 vCPUs (Intel Xeon)."]}}